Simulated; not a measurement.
{"formula": "Cs2Pb2ICl5", "space_group": "Amm2", "property": "refractive index and optical absorption", "method": {"name": "r²SCAN with spin–orbit coupling, by independent particles, with the shift that would give HSE06's gap without the coupling, and without excitons, local fields or phonons", "program": "dft", "known_error": "In our tests it missed 15 measured gaps of compounds of Tl, Pb or Bi by 0.4 eV on average, mostly too low, and eight refractive indices were 4% too high."}, "notes": ["Each transition is smeared by 0.1 eV, which limits how well an onset is placed.", "If this is a halide perovskite, its gap with the coupling is far too narrow: in our tests by 0.5 eV with germanium, and in static cubic cells by 1.1 to 2.1 with tin and 1.5 with lead.", "The remaining notes are on the crystal's structure and ground state.", "Without spin–orbit coupling, the gap in r²SCAN+rVV10 of a halide of Tl or Pb is typically about 10% too narrow.", "With spin–orbit coupling a gap in r²SCAN+rVV10 is usually too narrow, so it needn't be nearer the real one than the gap without."], "values": {"refractive_index_at_long_wavelengths": 2.04, "electronic_permittivity": 4.17, "refractive_index_at_589_nm": 2.19, "refractive_index_at_589_nm_by_polarisation": {"along a": 2.13, "along b": 2.36, "along c": 2.06}, "birefringence_at_long_wavelengths": 0.209, "birefringence_at_589_nm": 0.293, "abbe_number": null, "onset_of_direct_absorption_at_1_per_μm_eV": 1.67, "onset_above_band_gap_eV": 0.07, "onset_of_direct_absorption_at_10_per_μm_eV": 2.86, "direct_absorption_at_589_nm_per_μm": 3.1, "efficiency_of_an_ideal_solar_cell_0.5_μm_thick_by_direct_absorption_percent": 25.8}, "structure": {"cell": {"a": 5.687, "b": 11.85, "c": 11.07}, "sites": [["Cs", "2a", 0, 0, 0], ["Cs", "2a", 0, 0, 0.4677], ["Pb", "4e", 0.5, 0.2366, 0.2214], ["I", "2b", 0.5, 0, 0.7701], ["Cl", "2b", 0.5, 0, 0.1794], ["Cl", "4d", 0, 0.222, 0.2222], ["Cl", "4e", 0.5, 0.1935, 0.4705]], "relaxed_in": "r²SCAN+rVV10", "starting_structure": "a calculated one, made by putting other elements into a structure from the Materials Project or the Crystallography Open Database and relaxing it with the learned potential PET-OMat"}, "ground_state": {"method": "r²SCAN+rVV10", "program": "dft", "energy_above_hull_meV_per_atom": 32, "magnetic_order": "none"}, "notes_on_the_results": {"notes": ["Every transition is moved up by 0.31 eV, which without the coupling would make the least direct gap 2.75 eV, as in HSE06. The coupling narrows r²SCAN's least direct gap by 1.14 eV, to 1.30 eV, which the shift makes 1.61 eV. It narrows r²SCAN's band gap by 1.14 eV, and the same change turns the 2.75 eV in HSE06 into 1.60 eV.", "Some polarisation reaches 1 per μm at 1.63 eV, and at 1.93 eV all of them do, a spread of 0.30 eV. By axis, it is first reached at 1.69 eV along a, 1.63 eV along b and 1.93 eV along c. In between, the strongest absorption falls back to 1.4 per μm, at 1.83 eV.", "Up to 9 eV, the mean ε₂, smoothed by 0.1 eV, has peaks of 3.3 at 4.9 eV and 2.7 at 7.5 eV.", "Light of 589 nm lies above the direct gap, so the index there is the real part of a complex one, which we haven't tested and which can change fast with the wavelength. The mean index doesn't rise from 656 nm to 486, where it is 2.24 and 2.23, so it has no Abbe number.", "Sunlight (AM1.5G) offers 25.4 mA/cm² above the band gap of 1.60 eV, of which a film 500 nm thick on a mirror, with no reflection at its front, absorbs 21.5. With only the radiative loss of a perfect absorber with that gap, a film's efficiency would be 25.8%.", "Without the coupling, by the same functional and shift, absorption would reach 1 per μm at 2.80 eV, which is 0.05 eV above its band gap of 2.75 eV; the spread between polarisations would be 0.27 eV; the index at 589 nm would be 2.08; a film's efficiency would be 7.1%."]}, "run_times": {"this_property": ["r²SCAN single point, 2 runs (10 atoms): 13 s (24 k-points) and 25 s (120 k-points) on 4 vCPUs (Intel Xeon).", "r²SCAN single point with band energies, 4 runs (10 atoms, 24 k-points): from 14 s (bands at 11 k-points) to 28 s (bands at 49 k-points) on 4 vCPUs (Intel Xeon), summing to 75 s.", "HSE06 single point with band energies (10 atoms, 36 k-points, bands at 3 k-points): 20 s on 16 vCPUs (Intel Xeon).", "r²SCAN+SOC single point with band energies (10 atoms, 24 k-points, with a search for the band edges over many further k-points): 25 s on 16 vCPUs (Intel Xeon).", "r²SCAN+SOC single point with independent-particle optics (10 atoms, 54 k-points, 1,458-point k-mesh for the optics, 226 bands): 8.1 min on 16 vCPUs (Intel Xeon).", "r²SCAN single point with independent-particle optics (10 atoms, 54 k-points, 1,458-point k-mesh for the optics, 113 bands): 2.5 min on 16 vCPUs (Intel Xeon).", "r²SCAN single point with independent-particle optics (10 atoms, 48 k-points, 12-point k-mesh for the optics, 113 bands, k·p interpolation between the k-points): 66 s on 4 vCPUs (Intel Xeon).", "Together these used 3.2 vCPU-hours."]}}